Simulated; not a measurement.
{"formula": "La5AgIn4", "space_group": "P4/mmm", "property": "magnetic moments under pressure", "method": {"name": "r²SCAN, from cells of slightly less and more volume with the shape and atoms relaxed, at 0 K", "program": "dft", "known_error": "In our tests of r²SCAN on three strongly magnetic metals, the net moment's fall with pressure was within 12% of the measured one in two of them, but three times too small in YFe₂, and in 29 crystals whose d ln m/d ln V was 1 or more, another meta-GGA found no magnetic order in half, and typically differed by a factor of two in the rest."}, "caution": "Some of these results are doubtful; see the notes after them.", "values": {"log_moment_slope_with_log_volume": null, "hydrostatic_bulk_modulus_GPa": 49.0}, "structure": {"cell": {"a": 3.754, "c": 21.474}, "sites": [["La", "1a", 0, 0, 0], ["La", "2g", 0, 0, 0.2044], ["La", "2g", 0, 0, 0.4074], ["Ag", "1d", 0.5, 0.5, 0.5], ["In", "2h", 0.5, 0.5, 0.1027], ["In", "2h", 0.5, 0.5, 0.3085]], "relaxed_in": "r²SCAN", "starting_structure": "a calculated one from the Alexandria database"}, "ground_state": {"method": "r²SCAN", "program": "dft", "energy_above_hull_meV_per_atom": 20, "magnetic_order": "ferrimagnetic", "kind_of_order_is_decided_in_this_method": false}, "notes_on_the_results": {"notes": ["With 2% less and more volume (steps of 0.02 in ln V), and the shape and atoms relaxed, in the same magnetic order, the pressure changes by +1.01 and −0.95 GPa, which is a bulk modulus of 49.0 GPa. Each 1% of volume changes a by 0.46% and c by 0.09%.", "The integral of the spin density's size, which is 0.13 μB per atom, changes by −2.39% when squeezed and by +0.68% when stretched. Those make no single slope, as where the spin state changes. The squeezed side alone gives a d ln m/d ln V of 1.20 and the stretched side 0.34, and neither counts as a result.", "The remaining notes are on the crystal's structure and ground state.", "The magnetic order is undecided, since the lowest states are too close to rank with confidence. DFT often gives a metal weak moments that the real one lacks, so this one's may not be real."]}, "run_times": {"this_property": ["r²SCAN relaxation in a fixed cell, 5 runs (10 atoms, 507 k-points, spin-polarised): from 32 s (1 step) to 46 s (3 steps) on 16 vCPUs (AMD EPYC), summing to 3.3 min."]}}